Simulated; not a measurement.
{"step": "CH3CHCH* → CH3CCH* + H*", "face": "MnP-type RhSi(011)", "about": "Part of a network of reactions for the thermal atomic layer deposition of RhSi on itself. The slab was cut from the crystal at rev-vdW-DF2's lattice (a = 5.570, b = 3.107, c = 6.393 Å), and is 7.0 Å thick, with its lowest 50% of atoms held and Si outermost. In rev-vdW-DF2 it had the lowest surface energy of 38 endings of 9 low-index faces that aren't polar, each in its smallest cell, at chemical potentials midway between those of the film's equilibria with its two neighbouring solids. In rev-vdW-DF2's tests of this slab with Cl, CO and an adatom, a finer k-mesh than the energies' moved an energy of adsorption by up to 0.02 eV (1.2%), and more held layers by 0.05 eV (3.8%), where the percentages are of those energies' mean size. The film is taken to be this form of the crystal, though it may grow in another, or be amorphous.", "method": "Plane-wave PAW DFT in our DFT code. rev-vdW-DF2 made the structures and vibrations, from starts that learned potentials proposed, and r²SCAN+rVV10, optB88-vdW and RPBE are single points on those structures. optB88-vdW is close kin to rev-vdW-DF2, so their agreement shows little, and RPBE has no dispersion, so it binds large fragments too weakly. A star marks what is adsorbed. Each fragment is alone in its cell on a clean face, where a film that grows is crowded and rough. Energies are electronic, with no zero-point energy unless they say so. The slab is Rh48Si48, with its lowest 48 atoms held, in a cell of 1.58 nm² by 25 Å, with a dipole correction. Its k-mesh is 2×2 shifted for structures and 2×2 shifted for energies, which are extrapolated from a Gaussian smearing of 0.2 eV. Each energy had a search for lower electronic states. rev-vdW-DF2's also tested for a magnet, and the other methods have spin only where it found one. Wavenumbers are with the slab held still, so by the reduced mass the stretch of a bond to one of its atoms is too low, by up to about half where that atom is much the lighter. Reactants and products are each at their lowest found, and apart, from runs that aren't among those timed here. Atoms count as bonded within 1.22 times the sum of their covalent radii plus 0.1 Å, and hollows of different stacking aren't told apart.", "search": "The learned potential PET-MAD began 18 scans and 40 guesses with the bonds half made, and refined the lowest, which it also tried at 24 other places. Another learned potential climbed from 32 copies of the lowest tops. DFT tried 3 of the lowest paths, and a lower one may exist. Moves between sites and conformers are taken to be faster than the step. One calculator jumped between all these structures, which is the likely cause of any warning on its trajectory's energy.", "known_errors": ["Against 15 barriers of small molecules on Ru, Rh, Ir and NiAl, derived from measurements (three are those of functionals that match molecular beams, one of them RPBE), the mean absolute error was 0.41 eV (46% of the mean size) in rev-vdW-DF2, 0.50 (55%) in r²SCAN+rVV10, 0.35 (39%) in optB88-vdW and 0.16 (18%) in RPBE. On average rev-vdW-DF2 put the 7 from the gas 0.56 eV (77%) too low, the 5 splittings on the surface 0.29 eV (31%) too low and the 3 recombinations 0.28 eV (22%) too high. In rev-vdW-DF2, 29 differences between them of over 0.2 eV (0.87 on average) were 58% off, and 86% had the right sign. So rev-vdW-DF2 missed our pass mark (0.2 eV and 25%, with differences under 50% off and 85% right in sign). RPBE met it. Trends between faces are barely tested. No measured case had a halogen, a precursor or a large ligand, or was on Mo or a silicide.", "A random 162 steps were searched again on PET-MAD alone, about three times as hard and from another seed. In rev-vdW-DF2 its top was over 0.1 eV lower (about 14% of a typical barrier) in 24, and that much higher in 11. Only 10 of the lower ones were converged saddles that lead to the products, and those were at most 0.5 eV lower.", "As a test of the program alone, VASP made r²SCAN+rVV10 single points on the same structures for 1099 steps of smaller fragments without spin. Its barriers differed from our DFT code's by a mean 0.004 eV (0.6% of their mean size), and by at most 0.03."], "outcome": "The top is a saddle that was converged on DFT's forces, with a negative curvature along its mode. DFT relaxations from its two sides gave the structures before and after it. Those could stop at 0.05 eV/Å, so either may be a shelf and no true minimum.", "top_above_the_reactants_eV": {"rev-vdW-DF2": 1.03, "r²SCAN+rVV10": 1.07, "optB88-vdW": 1.17, "RPBE": 1.35, "range": "0.32 eV, 28% of their mean size (0.14 eV without RPBE)"}, "reaction_energy_eV": {"rev-vdW-DF2": 0.08, "r²SCAN+rVV10": 0.02, "optB88-vdW": 0.11, "RPBE": 0.44, "range": "0.42 eV, 258% of their mean size (0.09 eV without RPBE)", "signs": "too near zero to tell"}, "rates": {"about": "By transition-state theory, at kT/h over the highest in free energy of the top and the two sides, with no tunnelling, diffusion or count of equivalent paths. Where two fragments meet, a constant is per site, and is to be multiplied by both coverages. The adsorbate's atoms vibrate harmonically on a rigid slab, with imaginary modes and those under 50 cm⁻¹ raised to that, which understates the entropy of what is loosely bound.", "°C": [200, 300, 400], "forward": {"rev-vdW-DF2_zero_point_change_to_the_top_eV": -0.19, "rev-vdW-DF2_prefactor_over_the_top_at_300_°C_per_s": "9.6e+11", "log10_rate_constant_per_s": {"rev-vdW-DF2": [3.0, 4.6, 5.7], "r²SCAN+rVV10": [2.5, 4.2, 5.4], "optB88-vdW": [1.5, 3.4, 4.7], "RPBE": [-0.5, 1.7, 3.3], "range": [3.5, 2.9, 2.4], "range_without_RPBE": [1.5, 1.2, 1.0]}}, "backward": {"rev-vdW-DF2_zero_point_change_to_the_top_eV": -0.09, "rev-vdW-DF2_prefactor_over_the_top_at_300_°C_per_s": "2.2e+13", "log10_rate_constant_per_s": {"rev-vdW-DF2": [4.1, 5.8, 6.9], "r²SCAN+rVV10": [3.0, 4.9, 6.2], "optB88-vdW": [3.0, 4.9, 6.2], "RPBE": [4.5, 6.1, 7.2], "range": [1.5, 1.2, 1.0], "range_without_RPBE": [1.1, 0.9, 0.7]}}}, "in_rev-vdW-DF2": {"apart": {"CH3CHCH*": "C to 1 Si", "CH3CCH*": "C to 1 Rh and 1 Si (×2)", "H*": "H to 1 Si"}, "along_the_path": {"before": {"eV_against_the_top_on_the_structures_mesh": -0.9, "parting_C3–H4_Å": 1.11, "bonded": "C to 1 Rh and 1 Si; C to 1 Si"}, "top": {"eV_against_the_top_on_the_structures_mesh": 0.0, "parting_C3–H4_Å": 1.54, "bonded": "C to 1 Rh and 1 Si; C to 1 Si; H to 1 Rh"}, "after": {"eV_against_the_top_on_the_structures_mesh": -0.97, "parting_C3–H4_Å": 2.75, "bonded": "C to 1 Rh and 1 Si (×2); H to 1 Rh"}}, "at_the_top": {"bonds_to_the_slab_Å": {"C1–Si(s)": [1.87], "C1–Rh(s)": [2.27], "C3–Si(s)": [1.9], "H4–Rh(s)": [1.84]}, "own_bonds_Å": {"C1–H2": 1.1, "C1–C3": 1.46, "C3–C5": 1.5, "C5–H6": 1.1, "C5–H7": 1.1, "C5–H8": 1.1}, "bader_charge_e": -1.3, "bader_charges_e": {"C1": -0.77, "H2": 0.04, "C3": -0.64, "H4": -0.02, "C5": 0.02, "H6": 0.02, "H7": 0.01, "H8": 0.03}, "work_function_eV": {"clean": 4.84, "with_it": 4.52}, "d_band_centre_of_the_bonded_atoms_when_clean_eV": -2.06, "largest_move_of_a_slab_atom_Å": 0.21, "wavenumbers_cm-1": "1044i 68 110 157 279 333 346 515 643 795 879 932 988 1039 1089 1158 1218 1336 1413 1431 2915 2979 3003 3013", "structure_Å": "C1 0.00 0.00 1.41; H2 -0.58 0.59 2.13; C3 0.21 -1.41 1.74; H4 1.47 -1.58 0.87; C5 0.15 -1.86 3.17; H6 0.58 -2.87 3.29; H7 0.66 -1.17 3.85; H8 -0.91 -1.93 3.49; Rh(s) -0.91 -0.33 -0.65; Si(s) 1.15 0.81 0.17; Si(s) -0.18 -2.45 0.20; Rh(s) 1.79 -1.30 -0.92"}}, "run_times": ["a search for a fragment's poses with the learned potential PET-MAD (104 atoms): 556 s on 16 vCPUs (AMD EPYC).", "a search for a step's saddles with the learned potential PET-MAD (104 atoms): 666 s on 16 vCPUs (Intel Xeon).", "rev-vdW-DF2 search for a saddle and its ends in our DFT code, with the learned potential PET-MAD choosing the steps (104 atoms): 889 s on 16 vCPUs (AMD EPYC).", "rev-vdW-DF2 relaxation of a slab in our DFT code (96 atoms): 34 s on 16 vCPUs (AMD EPYC).", "rev-vdW-DF2 single point on a slab in our DFT code, with a search for lower electronic states, 3 runs (96 to 104 atoms): 30 to 360 s each on 16 vCPUs (AMD EPYC, Intel Xeon).", "r²SCAN+rVV10 single point on a slab in our DFT code, with a search for lower electronic states, 2 runs (96 to 104 atoms): 138 to 185 s each on 16 vCPUs (AMD EPYC).", "optB88-vdW single point on a slab in our DFT code, with a search for lower electronic states, 2 runs (96 to 104 atoms): 26 to 128 s each on 16 vCPUs (AMD EPYC, Intel Xeon).", "RPBE single point on a slab in our DFT code, with a search for lower electronic states, 2 runs (96 to 104 atoms): 19 to 65 s each on 16 vCPUs (AMD EPYC, Intel Xeon).", "searches for saddles and their ends with a learned potential, and not DFT (104 atoms): 16 s on one shared H100.", "rev-vdW-DF2 force constants of an adsorbate by finite differences in our DFT code, 2 runs (104 atoms): 416 to 1,465 s each on 16 vCPUs (AMD EPYC, Intel Xeon)."]}